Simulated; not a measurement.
{"formula": "Ba2Ca3Sb4", "space_group": "P2_1/c", "property": "large polarons", "method": {"name": "r²SCAN+rVV10, by Fröhlich's model and Feynman's solution of it, from the band masses, the Born charges and the vibrations at Γ, with the response to a field in r²SCAN", "program": "dft", "known_error": "In our tests on six simple semiconductors and halides, the electrons' coupling lay within 20% of the value that follows from measurements in five (listed by Devreese, arXiv:cond-mat/0004497) and was half of it in CuCl (whose measured phonon we took from memory), and holes, edges of d or f bands and compounds of Pb, Bi or Po weren't tested."}, "notes": ["Spin–orbit coupling is left out. Where an edge is made of the levels of Sb, other than s levels, it can change that carrier's mass severalfold, and the other values change with the mass.", "Masses are in electron masses, at the polar phonons' energy from each band edge, and α is the Fröhlich coupling. The model leaves out short-range forces, which can trap a carrier whatever its α.", "Here k is in the reciprocal vectors of the cell that is given.", "The remaining notes are on the crystal's structure and ground state.", "Without spin–orbit coupling, a narrow gap in r²SCAN+rVV10 of a compound of Sb, Te, Hg or Tl can be too wide as well as too narrow."], "caution": "Some of these results are doubtful; see the notes after them.", "values": {"electron_frohlich_coupling": null, "electron_polaron_binding_meV": null, "electron_polaron_mass_m_e": null, "hole_frohlich_coupling": null, "hole_polaron_binding_meV": null, "hole_polaron_mass_m_e": null, "mean_longitudinal_polar_phonon_meV": 18}, "structure": {"cell": {"a": 8.249, "b": 9.085, "c": 8.543, "beta": 108.26}, "sites": [["Ba", "4e", 0.3043, 0.1751, 0.4438], ["Ca", "2a", 0, 0, 0], ["Ca", "4e", 0.2321, 0.6434, 0.2156], ["Sb", "4e", 0.0118, 0.6487, 0.8397], ["Sb", "4e", 0.4176, 0.5378, 0.6259]], "relaxed_in": "r²SCAN+rVV10", "starting_structure": "a guess, made by putting other elements into another crystal's structure, and relaxing or resizing it with learned potentials"}, "ground_state": {"method": "r²SCAN+rVV10", "program": "dft", "energy_above_hull_meV_per_atom": 0, "magnetic_order": "none"}, "notes_on_the_results": {"notes": ["ε∞ is 11.22 and ε₀ is 19.5, and 1/ε∞ − 1/ε₀, as a mean over directions, is 0.0382. The longitudinal polar modes that screen most lie between 11 and 25 meV.", "Electrons, at the zone-boundary point k = (0.5, 0, 0): the conductivity mass is 2.0, and α uses ⟨√m⟩² = 3.0. Summed over the polar modes, α is 1.88, and with a mean phonon of 18 meV the length √(ħ/2mω) is 8.5 Å. The polaron is bound by 34.3 meV, and its mass is 2.9. By direction and band, the masses run from about 1.3 to 5.8 or more, so one mass stands for them only roughly. None of these numbers for the electrons counts as a value, since in r²SCAN+rVV10 another valley at a point near k = (0.29, 0.02, −0.43), or a flat stretch of the band, lies within 0.05 eV of their edge, and the model leaves that out.", "Holes, at Γ: the conductivity mass is 0.75, and α uses ⟨√m⟩² = 1.0. Summed over the polar modes, α is 1.04, and with a mean phonon of 18 meV the length √(ħ/2mω) is 14.3 Å. The polaron is bound by 18.7 meV, and its mass is 1.0. With the band's anisotropy, the coupling is taken to add to the polaron's mass as α = 1.70 would in a round band. By direction and band, the masses run from about 0.30 to 8.0 or more, so one mass stands for them only roughly. None of these numbers for the holes counts as a value, since in r²SCAN+rVV10 another valley at the zone-boundary point k = (0.5, 0, 0), or a flat stretch of the band, lies within 0.05 eV of their edge, and the model leaves that out.", "With so narrow a calculated gap, ε∞ and a light band's mass can be far off, and the polarons' values with them."]}, "run_times": {"this_property": ["r²SCAN+rVV10 finite-difference Γ-point phonons with their ground state (18 atoms, 60 k-points): 4.5 min on 16 vCPUs (AMD EPYC).", "r²SCAN DFPT permittivity and Born charges with their ground state (18 atoms, 60 k-points, further k-points of its own for the field's response): 94 s on 16 vCPUs (AMD EPYC).", "r²SCAN+rVV10 single point with band energies, 6 runs (18 atoms, 40 k-points): from 6 s (bands at 5 k-points) to 26 s (bands at 105 k-points) on 16 vCPUs (AMD EPYC), summing to 80 s.", "Together these used 2.0 vCPU-hours."]}}